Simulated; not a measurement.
{"formula": "Sr2Au3ZnSn4", "space_group": "P-4m2", "property": "relaxed structure and formation energy", "method": {"name": "r²SCAN", "program": "our DFT code", "known_error": "On alloys and other crystals with few anions or none in our tests, it missed measured formation enthalpies by 0.05 eV per atom and volumes by 1.5% on average. Its competing phases and elements may have used any of our builds. Put on one zero, their energies agreed within 0.13 meV per atom in nine of ten, but about one magnetic run in fifty ended in another state."}, "notes": ["A learned potential took the relaxation's first steps, and DFT finished it. No distortion of lower symmetry was looked for, except any that an order of spins or orbitals brings, so the crystal may be unstable against one.", "The values with spin–orbit coupling rest on a further run, with no atom moved. All the others leave it out. In our tests on six compounds, our DFT code and VASP differed by 0.01 eV per atom on average in the coupling's effect on the formation energy.", "The hull is built from a list of measured and predicted phases of these elements, in the same method. Most of those were relaxed by a learned potential and then loosely by DFT, which in a few left the potential's cell as it was.", "In our tests the cohesive energies of 22 transition metals missed by 0.4 eV per atom on average, and a compound carries its elements' errors in proportion.", "The states at the Fermi level are averaged over about 0.1 eV.", "A label such as Au1 counts that element's sites, in the structure's order.", "The formation energy is relative to fcc Sr (ferromagnetic in r²SCAN, unlike the real metal; the moments lower that metal by about 8 meV per Sr atom), fcc Au, hcp Zn and grey Sn.", "Our list of phases has no other structure of this formula, so none was compared.", "r²SCAN puts grey tin, the reference for Sn, about 0.1 eV per atom too far below white tin, the metal (against the real difference in Mehl et al., arXiv:2010.07168). So a metal's formation energy can be about 0.1 eV too high for each Sn atom, as our fit to measured intermetallics also finds, with a wide scatter. That changes its energy above the hull only where elemental Sn is a competing phase."], "values": {"formation_energy_eV_per_atom": -0.552, "energy_above_hull_meV_per_atom": 0, "cohesive_energy_eV_per_atom": 3.39, "band_gap_eV": 0.0, "states_at_fermi_level_per_eV_per_atom": 0.33, "unenhanced_sommerfeld_coefficient_mJ_per_K2_per_mol_of_atoms": 0.78, "density_g_per_cm3": 8.74, "volume_Å3_per_atom": 24.82, "magnetic_order": "none", "formation_energy_with_spin_orbit_eV_per_atom": -0.562, "band_gap_with_spin_orbit_eV": 0.0, "states_at_fermi_level_with_spin_orbit_per_eV_per_atom": 0.34, "dimensions_of_bonding": 3, "is_polar": false, "nearest_neighbours_Å": {"Au–Sn": 2.68, "Zn–Sn": 2.76, "Sr–Sn": 3.51}, "neighbours": {"Sr": "8 Sn (4 at 3.51 and 4 at 3.79 Å), 6 Au (4 at 3.53 and 2 at 3.66 Å) and 2 Zn at 3.66 Å [1 more Sn at 4.36 Å]", "Au1": "4 Sn at 2.76 Å, 4 Zn at 3.26 Å and 4 Sr at 3.66 Å", "Au2": "5 Sn (1 at 2.68 and 4 at 2.83 Å) and 4 Sr at 3.53 Å", "Zn": "4 Sn at 2.76 Å, 4 Au at 3.26 Å and 4 Sr at 3.66 Å", "Sn1 and Sn2": "4 Au at 2.83 Å, 4 Sn at 3.26 Å and 4 Sr at 3.79 Å [distorted cuboctahedron]", "Sn3": "3 Au (1 at 2.68 and 2 at 2.76 Å), 2 Zn at 2.76 Å and 4 Sr at 3.51 Å"}, "lowest_mixture_of_other_formulas": [{"formula": "SrAuSn", "space_group": "Pnma", "share_of_atoms": 0.367, "formation_energy_eV_per_atom": -0.815, "structure_is_from": "the Materials Project"}, {"formula": "SrAu2Sn2", "space_group": "P4/nmm", "share_of_atoms": 0.333, "formation_energy_eV_per_atom": -0.585, "structure_is_from": "the Materials Project"}, {"formula": "SrAu4Zn9", "space_group": "I4/mcm", "share_of_atoms": 0.156, "formation_energy_eV_per_atom": -0.346, "structure_is_by_analogy": true}, {"formula": "Sn", "share_of_atoms": 0.144}], "energy_above_that_mixture_meV_per_atom": -5}, "structure": {"cell": {"a": 4.607, "c": 11.694}, "sites": [["Sr", "2g", 0, 0.5, 0.243], ["Au", "1a", 0, 0, 0], ["Au", "2g", 0, 0.5, 0.6407], ["Zn", "1b", 0.5, 0.5, 0], ["Sn", "1c", 0.5, 0.5, 0.5], ["Sn", "1d", 0, 0, 0.5], ["Sn", "2g", 0, 0.5, 0.8698]], "relaxed_in": "r²SCAN", "before_relaxation": {"source": "a calculated one from the Alexandria database", "space_group": "P-4m2", "cell": {"a": 4.677, "c": 11.702}, "sites": [["Sr", "2g", 0, 0.5, 0.2412], ["Au", "1a", 0, 0, 0], ["Au", "2g", 0, 0.5, 0.6404], ["Zn", "1b", 0.5, 0.5, 0], ["Sn", "1c", 0.5, 0.5, 0.5], ["Sn", "1d", 0, 0, 0.5], ["Sn", "2g", 0, 0.5, 0.8708]]}}, "notes_on_the_results": {"notes": ["The relaxed crystal is itself among the listed phases, one from Alexandria.", "No lower state came from starting with parallel spins."]}, "run_times": {"relaxation_and_ground_state": ["The learned potential PET-MAD, first guess at the structure, which DFT may not use (10 atoms): 12 s on 4 vCPUs (AMD EPYC).", "Our DFT code, r²SCAN single point, 5 runs (10 atoms): from 14 s (128 k-points, light settings) to 33 s (384 k-points) on 4 vCPUs (AMD EPYC), summing to 1.8 min.", "Our DFT code, r²SCAN relaxation (10 atoms, 144 k-points, 5 steps): 41 s on 4 vCPUs (AMD EPYC).", "Our DFT code, r²SCAN relaxation (10 atoms, 384 k-points, 4 steps): 18 s on 16 vCPUs (AMD EPYC).", "Our DFT code, r²SCAN single point with band energies (10 atoms, 196 k-points, bands at 101 k-points): 21 s on 16 vCPUs (AMD EPYC).", "Our DFT code, r²SCAN single point with density of states (10 atoms, 147 k-points, 1,176-point k-mesh for the density of states): 16 s on 16 vCPUs (AMD EPYC).", "Our DFT code, r²SCAN+SOC single point with density of states (10 atoms, 147 k-points, 1,176-point k-mesh for the density of states): 49 s on 16 vCPUs (AMD EPYC).", "Together these used 38 vCPU-minutes."]}}